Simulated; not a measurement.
{"formula": "MnS", "space_group": "Amm2", "property": "effective masses", "method": {"name": "r²SCAN without spin–orbit coupling or phonons, as the bare bands' conductivity masses, averaged over each edge's carriers at 300 K", "program": "The DFT code and BoltzTraP2 26.3.1", "known_error": "We have no test on magnets, whose masses depend strongly on the functional."}, "notes": ["A carrier's mass is the harmonic mean over directions.", "The distance to the next band is the least at one k-point, among the states within 0.1 eV of the edge.", "The moments are held in their order, which a real crystal may have lost at 300 K. Another order, even of nearly the same energy, can halve or double a heavy mass.", "The remaining notes are on the crystal's structure and ground state.", "The competing phase MnS in space group F-43m has its ions in tetrahedra, and isn't the usual form, which is rock salt.", "r²SCAN can choose the wrong magnetic order, or give one to a crystal that really has none."], "caution": "Some of these results are doubtful; see the notes after them.", "structure": {"cell": {"a": 3.599, "b": 11.066, "c": 6.375}, "sites": [["Mn", "2a", 0, 0, 0], ["Mn", "4e", 0.5, 0.2079, 0.1141], ["S", "2b", 0.5, 0, 0.2449], ["S", "4d", 0, 0.191, 0.8377]], "relaxed_in": "r²SCAN", "starting_structure": "a calculated one from the Alexandria database"}, "values": {"electron_mass_mₑ": 0.95, "electron_masses_by_direction_mₑ": {"along a": 0.57, "along c": 1.3, "along b": 1.6}, "electron_density_of_states_mass_mₑ": 0.94, "effective_density_of_conduction_states_at_300_K_per_cm3": 2.3e+19, "distance_to_the_next_conduction_band_of_its_spin_eV": 0.22, "hole_mass_mₑ": 1.3, "hole_masses_by_direction_mₑ": {"along a": 0.48, "along c": 5.0, "along b": 20}, "hole_density_of_states_mass_mₑ": 3.3, "effective_density_of_valence_states_at_300_K_per_cm3": 1.5e+20, "distance_to_the_next_valence_band_of_its_spin_eV": 0.36}, "ground_state": {"method": "r²SCAN", "program": "dft", "energy_above_hull_meV_per_atom": 140, "magnetic_order": "antiferromagnetic"}, "notes_on_the_results": {"notes": ["The gap of these bands, 1.36 eV, is well under HSE06's, 2.49, so their edges may be other states than the real ones, or have other shapes.", "The magnetic cell is twice as large as the crystal's primitive cell. That folds the bands, so the next band can be the same one, brought from another wavevector.", "The remaining notes are on the crystal's structure and ground state.", "The crystal lies 140 meV per atom above another structure of this formula, a measured one (COD 9008854) in space group F-43m.", "Another structure of this formula, a measured one (COD 9008675) in space group Fm-3m, lies 96 meV per atom below the crystal.", "In rougher runs, whose k-points may differ, another magnetic order lies only 0.7 meV per Mn above the one that is given, and has a gap in r²SCAN that is about 0.3 eV narrower.", "Without a U, the gap in r²SCAN of a compound with moments on an open d shell can be several times too narrow."]}, "run_times": {"this_property": ["r²SCAN single point with band energies, 6 runs (12 atoms, 150 k-points, spin-polarised): from 19 s (bands at 48 k-points) to 66 s (bands at 320 k-points) on 16 vCPUs (Intel Xeon), summing to 3.8 min.", "BoltzTraP2, band interpolation and Boltzmann transport (12 atoms, 10 bands, 764 irreducible k-points): 21 s on 4 vCPUs (AMD EPYC).", "Together these used 61 vCPU-minutes."]}}